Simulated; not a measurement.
{"formula": "TiO2", "space_group": "P4_2/mnm", "property": "point defect", "of": {"defect": "Si on Ti's site"}, "method": {"name": "r²SCAN supercell at one k-point, searched from several starting structures in PBEsol, corrected for its size, and set against HSE06's band edges, with the energies of the states that are stable or nearly so from a larger supercell of 192 atoms", "program": "VASP 6.6.1, with our DFT code for the band edges and the permittivity, and pydefect 0.10.1 for the correction", "known_error": "This sort of defect wasn't checked systematically, but donors' levels deeper than 0.1 eV were 0.4 eV from measured ones on average, and anion vacancies' 0.6 eV, and localised holes were up to 0.8 eV too deep; formation energies were 0.5 eV off for Schottky and Frenkel pairs, nearly all in halides, and a like calculation of neutral oxygen vacancies was 0.8 eV off; those tests had no larger supercell."}, "notes": ["Charges from +2 to −2 were calculated, in a supercell of 78 atoms whose images lie 9.7 Å apart. There, at one mean-value k-point, away from Γ, VASP relaxed 20 defect structures with PBEsol, and then, with r²SCAN, the best at each charge that the defect held. A relaxation stops, often at its first step in the second functional, once it is predicted to gain under 4 meV more in the first or 8 meV in the second, and that gain is counted. One that runs out of steps may have up to 50 meV left. The size correction (after Kumagai and Oba) uses a static permittivity of over 200.", "O₂ is taken as no richer than at 1000 K and 1 bar, and all else is at 0 K.", "The remaining notes are on the crystal's structure and ground state.", "A real form can lie above another if it is made at high pressure or temperature. DFT can also misrank two forms, as r²SCAN puts rutile above anatase, and hcp Co above bcc.", "The gap in r²SCAN is typically 20 to 30% too narrow, by our tests."], "caution": "Some of these results are doubtful; see the notes after them.", "structure": {"cell": {"a": 4.597, "c": 2.954}, "sites": [["Ti", "2a", 0, 0, 0], ["O", "4f", 0.3046, 0.3046, 0]], "relaxed_in": "r²SCAN", "starting_structure": "a measured one from the Crystallography Open Database"}, "values": {"host_band_gap_eV": 3.38, "stable_charges": [2, 1, 0], "transition_levels": [{"charges": "+2/+1", "above_valence_band_eV": null, "below_conduction_band_eV": null}, {"charges": "+1/0", "above_valence_band_eV": 0.28, "below_conduction_band_eV": 3.1}], "formation_energy_with_fermi_level_at_valence_band_top_eV": {"+2": 0.43, "+1": 0.68, "0": 0.96}, "formation_energy_with_fermi_level_in_mid_gap_eV": 0.96, "growth_for_these_energies": {"favours_the_defect": "most", "chemical_potentials_from_elements_at_0_K_eV": {"Si": -1.62, "Ti": -2.49}, "in_equilibrium_with": ["solid SiO₂ from the Materials Project"]}, "unpaired_electrons": {"+2": 0, "+1": 1, "0": 0}}, "ground_state": {"method": "r²SCAN", "program": "our DFT code", "energy_above_hull_meV_per_atom": 14, "magnetic_order": "none"}, "notes_on_the_results": {"notes": ["Aligned by the mean electrostatic potential, HSE06's valence-band top lies 0.62 eV below r²SCAN's, and its conduction-band bottom 0.57 eV above r²SCAN's, whose gap is 2.19 eV with the supercell's settings. Unless it is said below, a deep level stays put while those edges move, so its depth changes by that edge's shift.", "With r²SCAN, VASP also relaxed the states that are stable or nearly so in a larger supercell, of 192 atoms whose images lie 13.0 Å apart, and corrected them likewise. That changed their energies by +0.14 eV at +2, −0.02 eV at +1, +0.01 eV at +1 with the hole trapped and +0.01 eV at 0. The results include those changes, while the structures, the relaxation that follows a capture and any other state's energy are the first cell's. Counting from the valence-band top, the first cell alone gave (+2/0) at 0.34 eV.", "The level (+2/+1) isn't settled, since if the localised hole comes out too deep, it comes out too near the valence band. The crossing (+2/0) doesn't depend on that, and lies 0.27 eV above the valence-band top. At the level (+1/0) the hole is localised on a single O (one with 1 Si and 2 Ti neighbours). Its energy is taken from the orbital that it empties, in the distorted cell with that orbital filled, since r²SCAN would spread it out, and moves with the valence-band top from r²SCAN to HSE06.", "At a charge of 0, it has 6 O at 1.79 to 1.87 Å, where Ti had 6 O at 1.95 to 1.98 Å. At a charge of +2, it has 6 O at 1.70 to 1.84 Å, where Ti had 6 O at 1.95 to 1.98 Å, and lies 0.3 Å off the site, and one O atom has moved 0.8 Å off its site. At a charge of +1 the defect has the localised hole. 59% of its orbital is on one O. The O's bond to Si, of 1.87 Å, shortens by 0.03 Å, and its 2 bonds to Ti, of 1.98 Å, lengthen by 0.20 Å.", "The following capture's numbers are only for information, and aren't settled, since the carrier is loosely trapped, and in GaN such a one's emission came out 0.8 eV too low. At a charge of +1 the defect can capture an electron from the conduction-band bottom, which frees 3.10 eV. The atoms then move, by 1.8 amu^½ Å in mass-weighted distance, and give 0.84 eV to phonons, so the emission peaks at 2.26 eV. Of that relaxation, 0.26 eV is the correction for the cell's size, mostly for the ions' polarisation beyond it. The motion and its forces are only those within the cell. By the forces that set off that motion, the phonons' mean energy is 62 meV, and so the Huang–Rhys factor is 14. That makes the band 0.53 eV wide at half its height in the cold, and 0.59 eV at 300 K. The two states' parabolas cross 1.5 eV up, which is the classical barrier to capture without light. Any error in HSE06's gap passes into these energies.", "These numbers aren't settled, and are only for information. Counted from the valence-band top, the runs put the level (+2/+1) at 0.25 eV.", "At a charge of +1 the hole is no deeper than so loose a carrier can come out too deep, so it may not be localised at all. In GaN, two holes that spread as far over their neighbours as this one still came out about 0.2 eV too deep in the larger supercell. The charge +1 is stable by only 0.02 eV, which is within this method's error, so it may not be stable at all. An electron that might trap itself beside it wasn't sought. This Si has no valence electron left to give once the defect's charge is 0, so at +2 the further holes are on the host's atoms, some of which may have formed a new bond. Only the nearest neighbours are listed, so longer bonds may be left out. In such a compound of Ti, HSE06's gap may be too wide as well as too narrow, and the levels' depths err with it. The edges' error also passes into the formation energies of charged states, and of those with a shallow or localised carrier.", "The remaining notes are on the crystal's structure and ground state.", "The crystal lies 14 meV per atom above another structure of this formula, a measured one (COD 7206075) in space group I4_1/amd."]}, "run_times": {"this_property": ["Our DFT code, r²SCAN single point (6 atoms, 144 k-points): 5 s on 4 vCPUs (AMD EPYC).", "Our DFT code, HSE06 single point with band energies (6 atoms, 200 k-points, bands at 3 k-points): 17 s on 16 vCPUs (AMD EPYC).", "Our DFT code, r²SCAN single point with band energies (6 atoms, 490 k-points, bands at 4 k-points): 9 s on 4 vCPUs (Intel Xeon).", "Our DFT code, r²SCAN DFPT Γ-point phonons, permittivity and Born charges with their ground state (6 atoms, 216 k-points, 216-point k-mesh for the density and further k-points of its own for the field's response): 23 s on 4 vCPUs (AMD EPYC).", "Our DFT code, r²SCAN DFPT Γ-point phonons with their ground state (6 atoms, 882 k-points): 14 s on 16 vCPUs (AMD EPYC).", "pydefect, finite-size charge corrections, 29 runs: 2 to 4 s each on 4 vCPUs (Intel Xeon), summing to 65 s.", "Its runs, timed or not, include those on the perfect crystal, and any on an element, but not those behind its hull of competing phases."]}}